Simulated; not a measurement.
{"formula": "K2Sc2HfTe6", "space_group": "C2/m", "property": "relaxed structure and formation energy", "method": {"name": "r²SCAN+rVV10", "program": "dft"}, "notes": ["A learned potential took the relaxation's first steps, and DFT finished it. No distortion of lower symmetry was looked for, except any that an order of spins or orbitals brings, so the crystal may be unstable against one.", "The values with spin–orbit coupling rest on a further run, with no atom moved. All the others leave it out.", "The hull is built from a list of measured and predicted phases of these elements, in the same method. Most of those were relaxed by a learned potential and then loosely by DFT, which in a few left the potential's cell as it was.", "In our tests the cohesive energies of 22 transition metals missed by 0.4 eV per atom on average, and a compound carries its elements' errors in proportion.", "A label such as Te1 counts that element's sites, in the structure's order.", "The formation energy is relative to bcc K, hcp Sc (ferromagnetic in r²SCAN+rVV10, unlike the real metal; the moments lower that metal by about 40 meV per Sc atom), hcp Hf and trigonal Te.", "Our list of phases has no other structure of this formula, so none was compared.", "Without spin–orbit coupling, a narrow gap in r²SCAN+rVV10 of a compound of Sb, Te, Hg or Tl can be too wide as well as too narrow.", "With spin–orbit coupling a gap in r²SCAN+rVV10 is usually too narrow, so it needn't be nearer the real one than the gap without."], "values": {"formation_energy_eV_per_atom": -1.34, "energy_above_hull_meV_per_atom": 7, "cohesive_energy_eV_per_atom": 4.25, "band_gap_eV": 0.76, "gap_is_direct": false, "least_direct_gap_eV": 1.35, "density_g_per_cm3": 4.96, "volume_Å3_per_atom": 33.88, "magnetic_order": "none", "formation_energy_with_spin_orbit_eV_per_atom": -1.333, "band_gap_with_spin_orbit_eV": 0.44, "least_direct_gap_with_spin_orbit_eV": 0.98, "dimensions_of_bonding": 3, "is_polar": false, "nearest_neighbours_Å": {"Hf–Te": 2.89, "Sc–Te": 2.93, "K–Te": 3.45}, "neighbours": {"K": "6 Te (2 at 3.45 and 4 at 3.46 Å)", "Sc": "6 Te (4 at 2.93 and 2 at 2.94 Å) [ScTe₆ octahedron]", "Hf": "6 Te (4 at 2.89 and 2 at 2.91 Å) [HfTe₆ octahedron]", "Te1": "1 Hf at 2.91 Å, 2 Sc at 2.93 Å and 2 K at 3.45 Å", "Te2": "1 Hf at 2.89 Å, 2 Sc at 2.93 and 2.94 Å and 2 K at 3.46 Å"}, "lowest_mixture_of_other_formulas": [{"formula": "KScTe2", "space_group": "R-3m", "share_of_atoms": 0.727, "formation_energy_eV_per_atom": -1.485, "structure_is_by_analogy": true}, {"formula": "HfTe2", "space_group": "P-3m1", "share_of_atoms": 0.273, "formation_energy_eV_per_atom": -0.981, "structure_is_from": "the Materials Project"}], "energy_above_that_mixture_meV_per_atom": 7}, "structure": {"cell": {"a": 7.218, "b": 12.491, "c": 8.621, "beta": 106.48}, "sites": [["K", "4g", 0, 0.1673, 0], ["Sc", "4h", 0, 0.3317, 0.5], ["Hf", "2c", 0, 0, 0.5], ["Te", "4i", 0.2646, 0, 0.3006], ["Te", "8j", 0.2348, 0.163, 0.7013]], "relaxed_in": "r²SCAN+rVV10", "before_relaxation": {"source": "a calculated one from the Alexandria database", "space_group": "C2/m", "cell": {"a": 7.254, "b": 12.554, "c": 8.811, "beta": 106.24}, "sites": [["K", "4g", 0, 0.1674, 0], ["Sc", "4h", 0, 0.3318, 0.5], ["Hf", "2c", 0, 0, 0.5], ["Te", "4i", 0.2648, 0, 0.3039], ["Te", "8j", 0.2333, 0.1633, 0.6979]]}}, "notes_on_the_results": {"notes": ["Through its 6 Te, Sc shares edges with 3 Sc and 3 Hf. Through its 6 Te, Hf shares edges with 6 Sc. That count leaves out K.", "The relaxed crystal is itself among the listed phases, one from Alexandria.", "No moments survive from a start with parallel spins.", "The band gap is indirect, from Γ to the zone-boundary point k = (0, 1, 0). The least direct gap lies at Γ. Here k is in the reciprocal axes of the conventional cell."], "on_the_method": {"known_error": "On compounds with a large volume per atom in our tests, it missed measured formation enthalpies by 0.06 eV per atom and volumes by 1.7% on average. Its competing phases and elements may have used any of our builds. Put on one zero, their energies agreed within 0.13 meV per atom in nine of ten, but about one magnetic run in fifty ended in another state."}}, "run_times": {"relaxation_and_ground_state": ["The learned potential PET-MAD, first guess at the structure, which DFT may not use (11 atoms): 15 s on 4 vCPUs (AMD EPYC).", "r²SCAN+rVV10 single point, 2 runs (11 atoms): 22 s (32 k-points) and 31 s (24 k-points, spin-polarised) on 4 vCPUs (Intel Xeon).", "r²SCAN+rVV10 single point, 2 runs (11 atoms): 13 s (100 k-points) and 18 s (128 k-points) on 16 vCPUs (Intel Xeon).", "r²SCAN+rVV10 relaxation (11 atoms, 48 k-points, 5 steps): 15 s on 16 vCPUs (Intel Xeon).", "r²SCAN+rVV10 single point with band energies, 2 runs (11 atoms, 63 k-points): 10 s (bands at 42 k-points) and 25 s (bands at 136 k-points) on 16 vCPUs (Intel Xeon).", "r²SCAN+rVV10+SOC single point with band energies, 2 runs (11 atoms, 32 k-points): 24 s (bands at 11 k-points) and 40 s (with a search for the band edges over many further k-points) on 16 vCPUs (Intel Xeon).", "Together these used 43 vCPU-minutes."]}}